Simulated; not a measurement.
{"material": "Ag(001) on MgSiN₂(100) (β-NaFeO₂ structure)", "family": "metal films on covalent crystals", "design": {"metal": "Ag(001)", "substrate": "MgSiN2(100)"}, "interface": "Ag(001) on MgSiN₂(100) (β-NaFeO₂ structure)", "metal_structure": "fcc", "model": "A clean film on a clean face, at 0 K. It is strained to a common cell with at least six of its atoms to a layer, and never to a smaller one or a multiple of that, even where the two lattices match, so it usually meets the face at many different sites. The work of adhesion is the work to part them, or twice the metal's surface energy if that is less. The contact angle follows from it by the Young–Dupré equation.", "method": "r²SCAN+rVV10 with PAW at 450 eV, in the DFT code. The learned potential PET-MAD searched for the face's reconstruction and the film's placing, and DFT relaxed the lowest that it found, with the ceramic's lower half held and the film's outer layers rigid. There is no dipole correction. Each material's crystal and surface energy, and an insulator's band edges, were calculated once beforehand, and aren't among this design's timed runs.", "check_against_measurements": {"summary": "This method failed its check. The work of adhesion was compared with published wetting, mostly read at second hand. Nearly all is of liquid drops, whose works were divided by 0.78, the median ratio of the liquids' measured tensions to the calculated surface energies. On 27 pairs, changes were 0.65 J/m² off, where 0.45 was allowed and predicting none gives 0.61, and the values were 0.7 J/m² too high on average, perhaps because the measured faces were oxidised. Changes of metal on one crystal were 0.44 off, against 0.70, and changes of crystal 0.92, against 0.36. The angle was not scored, and the height and the barrier are unchecked. Only six of the listed crystals were compared, and no film of Sb, Bi or a compound.", "properties": {}}, "work_of_adhesion_J_per_m2": 1.34, "work_to_part_J_per_m2": 1.34, "work_to_part_before_sides_relax_J_per_m2": 1.8, "work_to_part_by_PET_MAD_J_per_m2": 0.92, "given_back_as_sides_relax_J_per_m2": {"film": 0.07, "ceramic": 0.4}, "contact_angle_degrees": 88, "metal_surface_energy_J_per_m2": 1.29, "ceramic_surface_energy_mean_of_both_faces_J_per_m2": 2.28, "first_layer_above_highest_ceramic_atom_angstrom": 2.15, "first_layer_to_nearest_ceramic_atom": {"Ag–N": {"least_angstrom": 2.27, "mean_angstrom": 2.78, "film_atoms": 12, "film_atoms_near_the_least": 5, "near_means_within_angstrom": 0.35}, "Ag–Mg": {"least_angstrom": 2.66, "mean_angstrom": 3.14, "film_atoms": 12, "film_atoms_near_the_least": 5, "near_means_within_angstrom": 0.35}, "Ag–Si": {"least_angstrom": 2.56, "mean_angstrom": 3.16, "film_atoms": 12, "film_atoms_near_the_least": 3, "near_means_within_angstrom": 0.35}}, "in_the_top_angstrom_of_a_cell_of_the_bare_face": "3 N, 2 Mg and 2 Si", "area_angstrom2": 96.2, "film_principal_strains": [0.0273, -0.0598], "angle_as_laid_between_film_shortest_in_plane_bond_and_face_shortest_repeat_degrees": 10.5, "k_mesh": [3, 2, 1], "electron_barrier_with_HSE06_edges_eV": 3.38, "ceramic_HSE06_gap_on_its_mesh_eV": 5.58, "barrier_range_over_the_middle_atoms_eV": 0.55, "barrier_definition": "The bulk's HSE06 conduction edge, lined up on the electrostatic potential at the slab's middle atoms, less the slab's r²SCAN+rVV10 Fermi level. The range is the span of those atoms' line-ups. That span is between single sites of a thin, relaxed slab, and isn't the mean's error. In 173 test designs the innermost atoms alone moved the mean by at most about 0.25 eV.", "bulk_HSE06_and_r2SCAN_edges_seconds_on_16_CPUs": 57, "crystals": ["MgSiN₂ is indexed in Pna21, with a = 5.263 Å, b = 6.444 Å, c = 4.979 Å, as DFT relaxed it. It started from the Materials Project's entry mp-3677, which PET-MAD relaxed first."], "structure_relaxed_by_PET_MAD": {"cell_angstrom": [[-6.444, 4.979, 0.0], [-6.444, -9.957, 0.0], [0.0, 0.0, 28.433]], "elements": ["N", "N", "N", "Mg", "Mg", "Mg", "Si", "Si", "Si", "N", "N", "N", "N", "N", "N", "Si", "Si", "Si", "Mg", "Mg", "Mg", "N", "N", "N", "N", "N", "N", "Mg", "Mg", "Mg", "Si", "Si", "Si", "N", "N", "N", "N", "N", "N", "Si", "Si", "Si", "Mg", "Mg", "Mg", "N", "N", "N", "N", "N", "N", "Mg", "Mg", "Mg", "Si", "Si", "Si", "N", "N", "N", "N", "N", "N", "Si", "Si", "Si", "Mg", "Mg", "Mg", "N", "N", "N", "N", "N", "N", "Mg", "Mg", "Mg", "Si", "Si", "Si", "N", "N", "N", "N", "N", "N", "Si", "Si", "Si", "Mg", "Mg", "Mg", "N", "N", "N", "Ag", "Ag", "Ag", "Ag", "Ag", "Ag", "Ag", "Ag", "Ag", "Ag", "Ag", "Ag", "Ag", "Ag", "Ag", "Ag", "Ag", "Ag", "Ag", "Ag", "Ag", "Ag", "Ag", "Ag", "Ag", "Ag", "Ag", "Ag", "Ag", "Ag", "Ag", "Ag", "Ag", "Ag", "Ag", "Ag", "Ag", "Ag", "Ag", "Ag", "Ag", "Ag", "Ag", "Ag", "Ag", "Ag", "Ag", "Ag"], "positions_angstrom": [[-5.499, -5.445, 5.5], [-11.943, -5.445, 5.5], [-5.499, -0.466, 5.5], [-5.625, -7.455, 5.537], [-5.625, 2.503, 5.537], [-5.625, -2.476, 5.537], [-8.925, -2.378, 6.056], [-8.925, -7.356, 6.056], [-2.481, -2.378, 6.056], [-9.052, -0.76, 5.852], [-9.052, -5.739, 5.852], [-2.608, -0.76, 5.852], [-10.311, -3.265, 6.28], [-3.867, 1.714, 6.28], [-3.867, -3.265, 6.28], [-10.567, -5.024, 6.349], [-4.124, -0.045, 6.349], [-4.124, -5.024, 6.349], [-7.215, -0.059, 6.391], [-7.215, -5.037, 6.391], [-0.771, -0.059, 6.391], [-7.428, -2.954, 6.592], [-7.428, -7.933, 6.592], [-7.428, 2.024, 6.592], [-4.21, -5.403, 8.116], [-10.654, -5.403, 8.116], [-4.21, -0.424, 8.116], [-10.506, -2.541, 8.281], [-4.063, 2.438, 8.281], [-4.063, -2.541, 8.281], [-7.239, -2.474, 8.318], [-7.239, -7.452, 8.318], [-7.239, 2.505, 8.318], [-7.064, -0.756, 8.411], [-7.064, -5.734, 8.411], [-0.62, -0.756, 8.411], [-5.841, -8.23, 8.925], [-5.841, 1.727, 8.925], [-5.841, -3.252, 8.925], [-12.079, -4.978, 9.025], [-5.635, 0.001, 9.025], [-5.635, -4.978, 9.025], [-8.874, -0.06, 9.099], [-8.874, -5.038, 9.099], [-2.43, -0.06, 9.099], [-8.664, -2.935, 9.228], [-8.664, -7.914, 9.228], [-2.22, -2.935, 9.228], [-5.451, -5.42, 10.721], [-11.911, -5.419, 10.725], [-5.45, -0.437, 10.729], [-5.674, -7.53, 10.87], [-5.665, 2.434, 10.871], [-5.653, -2.544, 10.882], [-8.858, -2.488, 10.929], [-8.866, -7.477, 10.936], [-2.411, -2.486, 10.947], [-9.047, -0.759, 11.044], [-9.072, -5.748, 11.038], [-2.609, -0.759, 11.043], [-10.292, -3.247, 11.53], [-3.852, 1.73, 11.563], [-3.836, -3.25, 11.568], [-10.494, -4.968, 11.637], [-4.03, 0.003, 11.659], [-4.032, -4.975, 11.643], [-7.242, -0.037, 11.725], [-7.265, -5.036, 11.69], [-0.805, -0.092, 11.774], [-7.444, -2.939, 11.86], [-7.45, -7.918, 11.871], [-7.435, 2.082, 11.907], [-4.246, -5.47, 13.334], [-10.714, -5.399, 13.342], [-4.202, -0.469, 13.368], [-10.491, -2.579, 13.502], [-4.055, 2.47, 13.53], [-3.99, -2.568, 13.584], [-7.296, -2.524, 13.581], [-7.326, -7.468, 13.585], [-7.312, 2.432, 13.668], [-7.038, -0.794, 13.65], [-7.111, -5.73, 13.645], [-0.657, -0.784, 13.791], [-5.868, -8.203, 14.2], [-5.828, 1.688, 14.236], [-5.836, -3.276, 14.159], [-12.111, -4.925, 14.278], [-5.637, -0.008, 14.224], [-5.684, -4.96, 14.125], [-8.871, -0.177, 14.346], [-8.922, -5.003, 14.368], [-2.453, 0.068, 14.409], [-8.727, -2.9, 14.449], [-8.742, -7.857, 14.457], [-2.258, -3.102, 14.501], [-10.612, -8.028, 16.613], [-13.755, -5.603, 16.714], [-13.259, -8.465, 16.57], [-12.677, -11.275, 16.537], [-16.5, -5.897, 16.761], [-15.943, -8.708, 16.628], [-15.382, -11.982, 16.55], [-14.826, -14.733, 16.963], [-18.613, -9.274, 16.592], [-18.17, -12.102, 16.396], [-11.083, -5.157, 16.653], [-14.408, -2.66, 16.612], [-9.496, -6.44, 18.825], [-12.713, -3.864, 18.72], [-12.174, -6.816, 18.772], [-11.671, -9.677, 18.782], [-15.39, -4.307, 18.784], [-14.85, -7.23, 18.794], [-14.342, -10.137, 18.675], [-13.763, -12.952, 18.79], [-17.542, -7.666, 18.774], [-16.986, -10.562, 18.583], [-16.498, -13.392, 18.792], [-19.642, -11.02, 18.773], [-10.56, -8.051, 20.896], [-13.782, -5.561, 20.896], [-13.245, -8.466, 20.896], [-12.708, -11.37, 20.896], [-16.467, -5.976, 20.896], [-15.93, -8.88, 20.896], [-15.393, -11.785, 20.896], [-14.856, -14.689, 20.896], [-18.615, -9.295, 20.896], [-18.078, -12.2, 20.896], [-11.097, -5.146, 20.896], [-14.319, -2.657, 20.896], [-9.486, -6.391, 22.933], [-12.708, -3.902, 22.933], [-12.171, -6.806, 22.933], [-11.634, -9.71, 22.933], [-15.393, -4.317, 22.933], [-14.856, -7.221, 22.933], [-14.319, -10.125, 22.933], [-13.782, -13.029, 22.933], [-17.541, -7.636, 22.933], [-17.004, -10.54, 22.933], [-16.467, -13.444, 22.933], [-19.689, -10.955, 22.933]]}, "structure_relaxed_by_DFT": {"cell_angstrom": [[-6.444, 4.979, 0.0], [-6.444, -9.957, 0.0], [0.0, 0.0, 28.433]], "elements": ["N", "N", "N", "Mg", "Mg", "Mg", "Si", "Si", "Si", "N", "N", "N", "N", "N", "N", "Si", "Si", "Si", "Mg", "Mg", "Mg", "N", "N", "N", "N", "N", "N", "Mg", "Mg", "Mg", "Si", "Si", "Si", "N", "N", "N", "N", "N", "N", "Si", "Si", "Si", "Mg", "Mg", "Mg", "N", "N", "N", "N", "N", "N", "Mg", "Mg", "Mg", "Si", "Si", "Si", "N", "N", "N", "N", "N", "N", "Si", "Si", "Si", "Mg", "Mg", "Mg", "N", "N", "N", "N", "N", "N", "Mg", "Mg", "Mg", "Si", "Si", "Si", "N", "N", "N", "N", "N", "N", "Si", "Si", "Si", "Mg", "Mg", "Mg", "N", "N", "N", "Ag", "Ag", "Ag", "Ag", "Ag", "Ag", "Ag", "Ag", "Ag", "Ag", "Ag", "Ag", "Ag", "Ag", "Ag", "Ag", "Ag", "Ag", "Ag", "Ag", "Ag", "Ag", "Ag", "Ag", "Ag", "Ag", "Ag", "Ag", "Ag", "Ag", "Ag", "Ag", "Ag", "Ag", "Ag", "Ag", "Ag", "Ag", "Ag", "Ag", "Ag", "Ag", "Ag", "Ag", "Ag", "Ag", "Ag", "Ag"], "positions_angstrom": [[-5.499, -5.445, 5.5], [-11.943, -5.445, 5.5], [-5.499, -0.466, 5.5], [-5.625, -7.455, 5.537], [-5.625, 2.503, 5.537], [-5.625, -2.476, 5.537], [-8.925, -2.378, 6.056], [-8.925, -7.356, 6.056], [-2.481, -2.378, 6.056], [-9.052, -0.76, 5.852], [-9.052, -5.739, 5.852], [-2.608, -0.76, 5.852], [-10.311, -3.265, 6.28], [-3.867, 1.714, 6.28], [-3.867, -3.265, 6.28], [-10.567, -5.024, 6.349], [-4.124, -0.045, 6.349], [-4.124, -5.024, 6.349], [-7.215, -0.059, 6.391], [-7.215, -5.037, 6.391], [-0.771, -0.059, 6.391], [-7.428, -2.954, 6.592], [-7.428, -7.933, 6.592], [-7.428, 2.024, 6.592], [-4.21, -5.403, 8.116], [-10.654, -5.403, 8.116], [-4.21, -0.424, 8.116], [-10.506, -2.541, 8.281], [-4.063, 2.438, 8.281], [-4.063, -2.541, 8.281], [-7.239, -2.474, 8.318], [-7.239, -7.452, 8.318], [-7.239, 2.505, 8.318], [-7.064, -0.756, 8.411], [-7.064, -5.734, 8.411], [-0.62, -0.756, 8.411], [-5.841, -8.23, 8.925], [-5.841, 1.727, 8.925], [-5.841, -3.252, 8.925], [-12.079, -4.978, 9.025], [-5.635, 0.001, 9.025], [-5.635, -4.978, 9.025], [-8.874, -0.06, 9.099], [-8.874, -5.038, 9.099], [-2.43, -0.06, 9.099], [-8.664, -2.935, 9.228], [-8.664, -7.914, 9.228], [-2.22, -2.935, 9.228], [-5.454, -5.43, 10.716], [-11.915, -5.428, 10.723], [-5.454, -0.445, 10.728], [-5.674, -7.534, 10.865], [-5.666, 2.432, 10.868], [-5.657, -2.548, 10.877], [-8.861, -2.494, 10.925], [-8.869, -7.482, 10.931], [-2.415, -2.489, 10.939], [-9.05, -0.764, 11.041], [-9.076, -5.753, 11.038], [-2.613, -0.761, 11.04], [-10.296, -3.255, 11.526], [-3.855, 1.725, 11.56], [-3.84, -3.256, 11.559], [-10.5, -4.978, 11.638], [-4.034, -0.004, 11.654], [-4.038, -4.983, 11.637], [-7.247, -0.038, 11.716], [-7.266, -5.039, 11.683], [-0.808, -0.097, 11.774], [-7.448, -2.955, 11.843], [-7.453, -7.936, 11.856], [-7.44, 2.073, 11.89], [-4.256, -5.495, 13.315], [-10.729, -5.421, 13.334], [-4.209, -0.484, 13.358], [-10.505, -2.598, 13.494], [-4.072, 2.456, 13.523], [-4.008, -2.582, 13.567], [-7.297, -2.544, 13.562], [-7.328, -7.482, 13.566], [-7.323, 2.416, 13.647], [-7.045, -0.815, 13.628], [-7.115, -5.747, 13.62], [-0.668, -0.804, 13.782], [-5.879, -8.221, 14.186], [-5.846, 1.665, 14.207], [-5.844, -3.303, 14.126], [-12.117, -4.947, 14.288], [-5.647, -0.028, 14.208], [-5.686, -4.988, 14.124], [-8.888, -0.209, 14.309], [-8.929, -5.031, 14.333], [-2.465, 0.052, 14.4], [-8.735, -2.92, 14.421], [-8.75, -7.87, 14.434], [-2.274, -3.135, 14.457], [-10.565, -7.987, 16.637], [-13.743, -5.607, 16.696], [-13.189, -8.471, 16.56], [-12.651, -11.32, 16.52], [-16.492, -5.846, 16.756], [-15.892, -8.609, 16.546], [-15.357, -11.988, 16.504], [-14.806, -14.725, 16.916], [-18.566, -9.274, 16.592], [-18.144, -12.089, 16.342], [-11.073, -5.135, 16.647], [-14.371, -2.644, 16.565], [-9.474, -6.422, 18.773], [-12.697, -3.845, 18.67], [-12.159, -6.818, 18.73], [-11.662, -9.669, 18.736], [-15.368, -4.289, 18.734], [-14.836, -7.229, 18.742], [-14.332, -10.12, 18.602], [-13.752, -12.939, 18.726], [-17.524, -7.667, 18.721], [-16.954, -10.556, 18.502], [-16.482, -13.384, 18.734], [-19.617, -11.014, 18.707], [-10.556, -8.044, 20.807], [-13.778, -5.555, 20.807], [-13.241, -8.459, 20.807], [-12.704, -11.363, 20.807], [-16.463, -5.97, 20.807], [-15.926, -8.874, 20.807], [-15.389, -11.778, 20.807], [-14.852, -14.682, 20.807], [-18.611, -9.289, 20.807], [-18.074, -12.193, 20.807], [-11.093, -5.14, 20.807], [-14.315, -2.651, 20.807], [-9.482, -6.385, 22.845], [-12.704, -3.895, 22.845], [-12.167, -6.8, 22.845], [-11.63, -9.704, 22.845], [-15.389, -4.31, 22.845], [-14.852, -7.214, 22.845], [-14.315, -10.119, 22.845], [-13.778, -13.023, 22.845], [-17.537, -7.629, 22.845], [-17.0, -10.534, 22.845], [-16.463, -13.438, 22.845], [-19.685, -10.948, 22.845]]}, "run_times": ["search of a film's placings with PET-MAD (144 atoms): 88 s on 16 vCPUs (AMD EPYC).", "r²SCAN+rVV10 relaxation of a slab, 5 runs (48 to 144 atoms): 64 to 226 s each on 16 vCPUs (AMD EPYC, Intel Xeon).", "r²SCAN+rVV10 levels of a slab (144 atoms): 91 s on 16 vCPUs (Intel Xeon)."]}